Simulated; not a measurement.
{"material": "amorphous Si₅₀La₃₉Zr₁₁ oxide", "nominal_atomic_percent": {"La": 13.9, "O": 64.35, "Si": 17.83, "Zr": 3.92}, "how_its_cells_were_made": "The learned potential PET-MAD-S 1.6 cooled 6 melts of about 101 atoms (starting temperature 3600 to 4200 K) at 80 to 93 K/ps, with its pressure corrected to DFT's, to 45% of their starting temperature, and then to 300 K in a few ps. VASP, in r²SCAN+rVV10 without spin, then relaxed each glass's atoms and volume at 0 K. Springs kept the hot anions from pairing. So fast a quench leaves more disorder than a real glass has, and the composition may really crystallise or unmix.", "cell": "Number 4 of 6. One cell's values scatter about the glass's.", "atoms_in_the_cell": {"La": 14, "O": 65, "Si": 18, "Zr": 4}, "structure": {"method": "A learned potential's quench, last relaxed in r²SCAN+rVV10 by our DFT code.", "cubic_cell_side_angstrom": 11.528, "positions_angstrom": {"La": [[9.42, 4.99, 10.94], [6.95, 6.76, 5.17], [0.17, 8.36, 10.43], [9.83, 1.97, 2.78], [4.59, 0.98, 8.31], [6.38, 2.93, 5.04], [3.84, 4.91, 10.69], [9.23, 2.25, 8.17], [1.12, 4.46, 4.54], [6.34, 7.21, 9.04], [10.35, 7.9, 4.35], [0.7, 4.7, 8.28], [6.37, 7.63, 1.23], [8.26, 10.73, 10.36]], "O": [[2.84, 0.77, 6.95], [2.36, 1.94, 4.46], [7.51, 9.79, 8.0], [5.8, 11.0, 6.33], [0.24, 0.57, 3.48], [2.34, 5.66, 6.36], [0.64, 10.86, 11.06], [9.2, 9.2, 5.87], [5.07, 1.09, 4.48], [5.04, 10.0, 8.57], [8.52, 7.14, 10.02], [10.73, 6.57, 8.9], [9.81, 8.93, 8.47], [5.37, 7.74, 3.53], [1.85, 6.5, 9.69], [6.84, 0.84, 10.47], [0.67, 5.65, 2.64], [4.14, 0.22, 10.59], [3.52, 7.72, 5.46], [7.48, 5.62, 0.95], [2.49, 6.61, 0.97], [5.89, 0.32, 1.6], [8.51, 8.2, 2.46], [5.23, 2.86, 9.92], [7.86, 3.71, 9.61], [4.15, 10.03, 4.47], [1.82, 8.0, 7.51], [8.29, 6.86, 7.46], [10.98, 4.99, 6.24], [8.83, 3.51, 1.34], [10.58, 9.73, 2.71], [2.31, 0.12, 2.2], [8.64, 3.54, 6.03], [6.52, 2.44, 7.7], [6.36, 9.23, 10.89], [5.63, 5.1, 5.83], [0.95, 1.98, 11.08], [0.87, 7.36, 5.08], [1.46, 4.38, 0.34], [8.26, 10.78, 1.75], [5.74, 4.91, 8.58], [5.92, 8.29, 6.66], [10.15, 0.84, 10.0], [6.59, 10.52, 3.81], [3.04, 4.08, 8.67], [1.36, 2.59, 2.21], [4.03, 8.83, 0.87], [10.48, 3.71, 4.13], [1.27, 2.97, 6.52], [10.55, 3.66, 9.34], [11.35, 6.44, 0.24], [7.73, 1.31, 3.36], [9.11, 5.94, 4.71], [6.18, 3.27, 1.03], [10.79, 0.69, 1.02], [1.32, 8.89, 1.06], [2.83, 8.85, 9.78], [3.42, 2.69, 0.44], [9.36, 11.45, 7.53], [7.05, 4.35, 3.31], [2.8, 8.26, 3.08], [4.04, 6.81, 8.29], [9.77, 9.33, 0.25], [3.92, 3.05, 6.22], [5.25, 6.62, 10.98]], "Si": [[7.36, 4.18, 1.72], [1.67, 1.25, 3.18], [6.02, 9.73, 7.3], [2.71, 7.55, 8.82], [9.06, 9.91, 7.3], [2.1, 7.27, 6.07], [9.7, 4.54, 5.33], [9.26, 9.45, 1.78], [6.41, 3.47, 8.98], [9.34, 7.29, 8.59], [2.56, 2.1, 6.12], [4.04, 8.45, 4.11], [1.03, 5.8, 1.1], [2.7, 8.16, 1.48], [7.08, 0.02, 2.64], [11.37, 0.76, 11.01], [1.84, 2.81, 0.64], [5.34, 11.09, 4.72]], "Zr": [[4.45, 9.83, 10.62], [5.4, 1.64, 0.16], [0.57, 10.72, 1.69], [4.12, 4.9, 7.18]]}}, "density": {"method": "The volume that VASP's r²SCAN+rVV10 gave after the learned potential's quench.", "known_error": "It was 4% from the measured density (root mean square) in 45 oxide glasses and dense films.", "g_per_cm3": 4.18}, "thermal_conductivity": {"method": "Calculated by the harmonic theory of Allen and Feldman, in r²SCAN+rVV10 without spin, by our plane-wave PAW DFT code. That relaxed the cell's atoms again at its volume, to 0.003 eV/Å, and found its force constants by perturbation theory, at 500 eV and Γ. They were interpolated to 4×4×4 wavevectors, with the long-ranged forces of the Born charges. A mode's diffusivity sums its couplings to the others by the heat flux, and we gave that sum's delta function a Gaussian's standard deviation of 1.2 meV, which is four spacings of the lower half of the modes. The modes have Bose–Einstein statistics, and the structure is frozen at every temperature. Anharmonicity, the long free paths of sound waves, any electrons' heat and a film's interfaces are left out.", "known_error": "It usually reads low, and it failed its check on films. For about 55 bulk oxide glasses at room temperature, it gave a median 0.8 of the measured value, and 0.65 to 1.1 for eight in ten. About a quarter of those were measured as diffusivities, which we multiplied by our own heat capacities. For 19 oxide and nitride films the median was 0.8 too, but that range was 0.5 to 1.6, and it predicted the changes between one laboratory's films no better than assuming none. In–Zn and In–Ga–Zn oxides read 0.45 to 0.75, and no oxide of Hf or Zr could be checked. Other temperatures are nearly unchecked, and the cold values can be much lower still, as Si₃N₄'s was at 100 K.", "at_300_k_w_per_m_k": 0.601, "along_x_y_and_z_at_300_k_w_per_m_k": [0.587, 0.601, 0.615], "by_temperature_w_per_m_k": {"100 K": 0.353, "150 K": 0.452, "200 K": 0.519, "250 K": 0.566, "300 K": 0.601, "400 K": 0.649, "500 K": 0.678, "600 K": 0.697}}, "dielectric_response": {"method": "Perturbation theory in r²SCAN+rVV10 by our DFT code, on a shifted 2×2×2 mesh, with the ions' part from the harmonic modes at Γ. One soft mode can dominate that part in a cell.", "known_error": "These weren't themselves checked against measurements. In 356 oxide cells both constants were a median 2% above those of a method in VASP, whose static constant erred by about 25% against measured oxides. That one was 1.6 to 1.8 times too high for five of nine films with much La or Zr, and only 0.4 to 0.6 of the four highest measured constants, those of Nb₂O₅, SrTa₂O₆, LaLuO₃ and a bismuth borate.", "electronic_dielectric_constant": 3.09, "static_dielectric_constant": 11.7, "mean_born_charges_e": {"La": 3.97, "O": -2.03, "Si": 3.24, "Zr": 4.59}}, "run_times": ["r²SCAN+rVV10 relaxation, perturbation theory with a field and Allen–Feldman sums in our DFT code (101 atoms): 567 s on 16 vCPUs (AMD EPYC)."]}